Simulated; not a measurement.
{"formula": "Ba2Ga4AlGe3", "space_group": "P-4m2", "property": "orbital make-up of the electronic states", "method": {"name": "r²SCAN, with Löwdin's projections of the states", "program": "our DFT code", "known_error": "In our tests on 61 crystals, our DFT code and VASP agreed within 0.05 eV on a centre and 1 point on a share nine times in ten, but another choice of orbitals often changes a share by 10 to 60% of itself, and typically moves a centre by 0.1 eV, or by 0.3 for an early metal's d and 0.7 for a metal's p."}, "notes": ["Our DFT code projects the states on free atoms' orbitals, made orthogonal by Löwdin's method, and our own script averages over energy, so counts and shares are approximate.", "A shell's centre is the mean energy of the middle 80% of its filled states, over all its element's atoms, and its marks are the means around their 10% and 90% points. Its count includes its share of the bonds, so a formally empty shell has one too.", "Energies are from the Fermi level, and states are counted down to −17 eV. A shell may have gaps between its marks, so its centre is a mean and needn't be a level. Weight in a distant band can pull a mark far out, and the centre too.", "Densities of states are of both spins, and are converged to about 5%, except beside narrow peaks and in dips. Those at the Fermi level are averaged over about 0.1 eV, so beside a steep edge they take in its tail.", "The rest of the states lies in shells that aren't named, such as most elements' outer s, or in no orbital, as between the atoms. Most metals' empty p shells aren't projected on, so their neighbours' counts and shares take in part of that weight.", "The empty d shell of Ba is projected on for the shares, and not for the counts.", "The d shell of Ba is wide enough to take in part of the neighbours' states, so its weight at the Fermi level can be too high.", "These states are calculated without spin–orbit coupling, which would split Ba 5p."], "values": {"filled_shells": {"Ba 5p": {"electrons_per_atom": 5.9, "centre_eV": -14.19, "lower_mark_eV": -14.4, "upper_mark_eV": -13.0}, "Ga 4s": {"electrons_per_atom": 1.2, "centre_eV": -6.53, "lower_mark_eV": -10.4, "upper_mark_eV": -1.9}, "Ga 4p": {"electrons_per_atom": 2.2, "centre_eV": -3.93, "lower_mark_eV": -10.4, "upper_mark_eV": -1.0}, "Al 3p": {"electrons_per_atom": 2.1, "centre_eV": -3.53, "lower_mark_eV": -10.0, "upper_mark_eV": -0.9}, "Ge 4s": {"electrons_per_atom": 1.4, "centre_eV": -8.71, "lower_mark_eV": -10.9, "upper_mark_eV": -3.5}, "Ge 4p": {"electrons_per_atom": 2.9, "centre_eV": -3.49, "lower_mark_eV": -7.6, "upper_mark_eV": -1.1}}, "states_at_the_fermi_level_per_eV_per_atom": 0.32, "mean_states_per_eV_per_atom_in_ranges_from_the_fermi_level": {"−1.5 to 0 eV": 0.28, "−0.3 to 0 eV": 0.23, "0 to 0.3 eV": 0.41, "0 to 1.5 eV": 0.45}, "shares_at_the_fermi_level_percent": {"Ga 4p": 27, "Ba 5d": 20, "Ge 4p": 19, "Ga 4s": 11, "Al 3p": 9, "Ge 4s": 6, "the rest": 8}, "states_at_the_fermi_level_per_eV_per_atom_of_its_element": {"Ba 5d": 0.31, "Ga 4s": 0.089, "Ga 4p": 0.22, "Al 3p": 0.28, "Ge 4s": 0.064, "Ge 4p": 0.2}}, "structure": {"cell": {"a": 4.759, "c": 10.144}, "sites": [["Ba", "2g", 0, 0.5, 0.2488], ["Ga", "1a", 0, 0, 0], ["Ga", "1b", 0.5, 0.5, 0], ["Ga", "2g", 0, 0.5, 0.6223], ["Al", "1c", 0.5, 0.5, 0.5], ["Ge", "1d", 0, 0, 0.5], ["Ge", "2g", 0, 0.5, 0.8792]], "relaxed_in": "r²SCAN", "starting_structure": "a calculated one from the Alexandria database"}, "ground_state": {"method": "r²SCAN", "program": "our DFT code", "energy_above_hull_meV_per_atom": 102, "magnetic_order": "none"}, "notes_on_the_results": {"notes": ["Within 1.5 eV of the Fermi level the density of states, per eV and atom and averaged over about 0.1 eV, is highest (0.52) at +0.85 eV. Within 1.5 eV of the Fermi level it is lowest (0.20) at −1.15 eV."]}, "run_times": {"this_property": ["Our DFT code, r²SCAN single point with density of states, 2 runs (10 atoms, 256 k-points, 1,372-point k-mesh for the density of states): 36 to 40 s each on 16 vCPUs (AMD EPYC).", "Of these, the runs added for the analysis of the shells (methods run: r²SCAN) used 9.6 vCPU-minutes.", "Of these, the runs added for the analysis of the Fermi level (methods run: r²SCAN) used 11 vCPU-minutes.", "A calculation may also rest on runs that weren't added for it."]}}